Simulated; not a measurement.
{"formula": "C4H12N2S2Zn", "space_group": "C2/c", "property": "lattice thermal conductivity", "of": {"temperature_K": 300}, "method": {"name": "the phonons' Boltzmann equation with three-phonon, four-phonon and isotope scattering, and wave-like tunnelling between branches, on forces from r²SCAN+rVV10", "program": "The DFT code, phono3py 4.13 and FourPhonon 1.3, with our own scripts for the force constants", "known_error": "In our tests near 300 K, some in PBEsol, crystals that were too anharmonic for this method or had imaginary modes came out at 0.3 to 4 times the measured value."}, "notes": ["An element's sites are numbered in the order in which the structure lists them.", "Wavevectors q are in the reciprocal axes of the conventional cell.", "The remaining notes are on the crystal's structure and ground state.", "In a crystal of molecules, the gap in r²SCAN+rVV10 was typically 35 to 45% narrower than by G₀W₀ in our tests."], "caution": "Some of these results are doubtful; see the notes after them.", "values": {"conductivity_W_per_m_K": null}, "structure": {"cell": {"a": 17.914, "b": 4.822, "c": 9.911, "beta": 107.48}, "sites": [["N", "8f", 0.0829, 0.034, 0.3799], ["H", "8f", 0.0744, 0.0935, 0.4733], ["H", "8f", 0.0833, 0.2159, 0.3257], ["H", "8f", 0.163, 0.2757, 0.9751], ["H", "8f", 0.1688, 0.0116, 0.6984], ["H", "8f", 0.2073, 0.0464, 0.4554], ["H", "8f", 0.226, 0.2969, 0.7828], ["Zn", "4e", 0, 0.7797, 0.25], ["C", "8f", 0.1599, 0.099, 0.9044], ["C", "8f", 0.1696, 0.1938, 0.7645], ["S", "8f", 0.0917, 0.4306, 0.6668]], "relaxed_in": "r²SCAN+rVV10", "starting_structure": "a measured one from the Crystallography Open Database"}, "ground_state": {"method": "r²SCAN+rVV10", "program": "dft", "energy_above_hull_meV_per_atom": 107, "magnetic_order": "none"}, "notes_on_the_results": {"notes": ["The conductivity isn't settled, since the calculation gives its phonons a mean width of 28.7% of their frequencies, counting none as over 100%, which is too wide for the method, whose limit is 8%. That width may be the method's error, since the crystal has stiff bonds, with phonons up to 3383 cm⁻¹, and where such bonds swing, as in a molecular ion, this method can overstate four-phonon scattering. Without four-phonon scattering, whose calculated rates are unsure once they are so high, the mean width would be 5.1%. The fitted force constants give no imaginary phonon.", "The mesh of phonons is too coarse for it. Much of the heat would pass by tunnelling between modes, which this method overestimates in a crystal of weakly bound layers, chains or molecules. The solution itself came to 2.29 W/(m K), as a mean over directions. That and the figures below may be far off, and count as no values. In our tests, crystals that were too anharmonic mostly came out at 0.4 to 0.9 times their measured conductivities, but CuI at 4 times. The force constants were fitted to the forces in 70 randomly displaced supercells, with Born charges found by perturbation theory with r²SCAN.", "By direction, the solution came to 1.86 W/(m K) along a, 2.93 along b and 2.10 along c. The lowest isn't settled, since much of it is tunnelling between modes, which this method overestimates across weakly bound layers or chains. The middle principal value, 2.10, may be too high, since 95% of it is tunnelling between modes, which this method overestimates across weakly bound chains or molecules.", "The heat capacity is 1.60 MJ/(m³ K). In displacements as large as classical thermal motion's, the cubic forces are 14% of the harmonic ones. The strongest bonds set that figure, which says little of a loosely held atom. Over all the modes, most of which carry little heat, the phonons' widths are on average 28.7% of their frequencies, and would be 5.1% without four-phonon scattering. Four-phonon collisions make 45% of the scattering of those that carry the heat.", "Half of the heat is carried by phonons below 34 cm⁻¹, and nine tenths below 125, in a spectrum that reaches 3383 and whose widest gap runs from 1626 to 2963. Half is carried by free paths of over 2.3 nm, in modes that hold 0.87% of the heat capacity. Half is carried by phonons that are faster than 1.6 km/s, and half by those that live longer than 1.6 ps. These medians follow whichever modes still carry the heat, so more scattering can raise them.", "By frequency, in steps of 20 cm⁻¹ from zero, the shares of the heat are 18, 47, 13, 7, 2, 2, 3, 1, 1 and 3%, with 2% above 200. By branch, counted from the lowest at each wavevector, the first 6 carry 17, 25, 23, 5, 6 and 4%, and the other 120 together 20%.", "These are the 8 modes with the largest shares of the heat on this mesh of 126 wavevectors, each with its number of equivalent wavevectors, its frequency, speed and lifetime, and their joint share: branch 3 at q = (0, 1/7, 0), ×2, 34 cm⁻¹, 3.2 km/s, 3.6 ps, 8.7%; branch 3 at q = (1/3, 1/7, 0), ×4, 39 cm⁻¹, 2.6 km/s, 2.7 ps, 7.3%; branch 2 at q = (1/3, 0, 0), ×2, 10 cm⁻¹, 1.6 km/s, 13 ps, 4.4%; branch 1 at q = (0, 1/7, 1/3), ×4, 26 cm⁻¹, 1.8 km/s, 2.7 ps, 3.3%; branch 2 at q = (0, 0, 1/3), ×2, 20 cm⁻¹, 1.8 km/s, 3.1 ps, 2.8%; branch 2 at q = (0, 1/7, 0), ×2, 16 cm⁻¹, 1.5 km/s, 5.1 ps, 2.7%; branch 3 at q = (1/3, 0, 0), ×2, 21 cm⁻¹, 2.9 km/s, 2.1 ps, 2.3%; branch 2 at q = (1/3, 1/7, 0), ×4, 20 cm⁻¹, 1.6 km/s, 2.4 ps, 2.3%. The modes nearest Γ also stand for the longer waves that the mesh misses, so their shares, and those of the lowest frequencies, depend on the mesh. The four-phonon rates are sampled at random, so the lifetime and share of a mode that is scattered mostly that way can be far off.", "It would be 8% higher without four-phonon scattering, the same with one isotope of each element, and the same by relaxation times, which treat every collision as resisting the flow. Tunnelling between modes gives 94% of it, or 2.2 W/(m K), which is left out of the shares of the heat above. In grains of 100 nm, whose walls scatter every phonon, it is 2.29 W/(m K), or 100% as much. That includes 2.2 W/(m K) of tunnelling, which was calculated again with the walls' scattering added to the modes' widths. Of the heat in those grains, tunnelling aside, half is carried below 34 cm⁻¹ and nine tenths below 127, and the lowest three branches carry 64%. Tunnelling isn't calculated again for the mean values without four-phonon scattering and with one isotope of each element, but is held at 2.2 W/(m K).", "By the fitted force constants, the lowest optical mode at Γ is 47 cm⁻¹, with 32% of its kinetic energy on C (17% on C2 and 15% on C1), 32% on S, 18% on Zn and 10% on N; and the lowest mode of the waves that double the cell, at the zone-boundary point q = (1, 0, 0), is 20 cm⁻¹, moving the atoms mostly along c, with 32% of its kinetic energy on Zn, 28% on S, 22% on C (11% on C1 and 11% on C2) and 13% on N. Under 40 cm⁻¹ the fit can be off by tens of cm⁻¹, and can hide a weak instability. A mode can be low because its atoms are heavy, so these shares needn't show which atom is held most loosely.", "At 300 K its phonons are strongly damped. Heat then also shifts their frequencies, which is left out, and can change the value by a third or more. The widths and the four-phonon share may be too high, and the conductivity too low, since the crystal has stiff bonds, with phonons up to 3383 cm⁻¹, and where such bonds swing, as in a molecular ion, this method can overstate four-phonon scattering. Hydrogen's zero-point motion is large, and its effect on the force constants is left out. In our test, r²SCAN gave LiH 1.5 times its measured conductivity, and NaH 3 times a pressed pellet's.", "In its harmonic spectrum, by frozen waves, a mode at Γ or on the zone's boundary is too soft, beside the calculation's noise, to be sure of its frequency or that it's real.", "The remaining notes are on the crystal's structure and ground state.", "Its volume ends 6% smaller than in the measured structure from which it began. The calculation leaves out thermal and zero-point expansion."]}, "run_times": {"this_property": ["Drawing of randomly displaced supercells: 7 s on 4 vCPUs (AMD EPYC).", "r²SCAN+rVV10 single point, 74 runs: from 8 s (126 atoms, 3 k-points) to 75 s (210 atoms, 8 k-points) on 16 vCPUs, summing to 29 min.", "r²SCAN DFPT permittivity and Born charges with their ground state (42 atoms, 24 k-points, further k-points of its own for the field's response): 58 s on 16 vCPUs (Intel Xeon).", "phono3py and FourPhonon, phonon Boltzmann transport with three-phonon scattering and randomly sampled four-phonon processes, after a fit of force constants to given forces (42 atoms, 126 three-phonon q-points): 22 min on 16 vCPUs (AMD EPYC).", "Together these used 14 vCPU-hours."]}}